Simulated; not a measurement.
{"formula": "DyYGeCl2", "space_group": "P3m1", "property": "refractive index and optical absorption", "method": {"name": "r²SCAN+rVV10 by independent particles, moved to HSE06's gap, without excitons, local fields, phonons or spin–orbit coupling", "program": "our DFT code", "known_error": "We have no test with 4f electrons held in the core, and in our tests on 54 other crystals with direct gaps over 1.2 eV, it missed the refractive index measured below the gap by 3% on average."}, "notes": ["Local fields would lower the index and the absorption most for light polarised perpendicular to its layers. In our tests on four layered semiconductors, that index less the one within the layers was 0.2 to 0.6 too high, so a large birefringence may be half the real one, and a small one many times too small or of the wrong sign. The 4f electrons of Dy are held in the core, so every transition from or to them is missing, and the real crystal can absorb light below these onsets.", "The onsets share the error of HSE06's gap. In our tests on six semiconductors with 4f electrons in the core, HSE06's gap was narrower than the measured one, mostly an edge of absorption, by 0.35 eV on average and by up to 0.6.", "The remaining notes are on the crystal's structure and ground state.", "Dy is calculated as trivalent, with its 4f electrons held in the core, so their moment and levels are left out. Its PAW file is pslibrary's, regenerated with an added f projector that was set by agreement with VASP.", "Dy is really divalent in salts such as its diiodide, but is held trivalent here. So this crystal may really lie above a mixture that holds Dy²⁺."], "caution": "The crystal's structure or ground state is in some doubt; see the notes after the results.", "values": {"refractive_index_at_long_wavelengths": 3.38, "electronic_permittivity": 11.5, "refractive_index_at_589_nm": 2.23, "refractive_index_at_589_nm_by_polarisation": {"across c": 2.06, "along c": 3.17}, "birefringence_at_long_wavelengths": 1.046, "birefringence_at_589_nm": 1.116, "abbe_number": null, "onset_of_direct_absorption_at_1_per_μm_eV": 0.94, "onset_above_band_gap_eV": 0.53, "onset_of_direct_absorption_at_10_per_μm_eV": 1.0, "direct_absorption_at_589_nm_per_μm": 38, "efficiency_of_an_ideal_solar_cell_0.5_μm_thick_by_direct_absorption_percent": 7.2}, "structure": {"cell": {"a": 4.061, "c": 9.123}, "sites": [["Dy", "1a", 0, 0, 0], ["Y", "1b", "1/3", "2/3", 0.3522], ["Ge", "1c", "2/3", "1/3", 0.1754], ["Cl", "1a", 0, 0, 0.5222], ["Cl", "1b", "1/3", "2/3", 0.8311]], "relaxed_in": "r²SCAN+rVV10", "starting_structure": "a calculated one from the Open Quantum Materials Database"}, "ground_state": {"method": "r²SCAN+rVV10", "program": "our DFT code", "energy_above_hull_meV_per_atom": 0, "magnetic_order_without_4f_moments": "none"}, "notes_on_the_results": {"notes": ["Every transition is moved up by 0.26 eV, which makes the least direct gap 0.94 eV, as in HSE06. The band gap in HSE06 is 0.40 eV, and without phonons nothing is absorbed between the two.", "The transition across r²SCAN+rVV10's least direct gap, at M, is allowed: its Kane energy 2|p|²/m is 1.64 eV, as a mean over polarisations (2.5 across c and 0.00 along c).", "Some polarisation reaches 1 per μm at 0.94 eV, and at 1.66 eV all of them do, a spread of 0.73 eV. By axis, it is first reached at 0.94 eV across c and 1.66 eV along c.", "Up to 8 eV, the mean ε₂, smoothed by 0.1 eV, has peaks of 14 at 1.2 eV, 7.0 at 5.4 eV and 5.1 at 7.1 eV.", "Light of 589 nm lies above the direct gap, so the index there is the real part of a complex one, which we haven't tested and which can change fast with the wavelength. The mean index doesn't rise from 656 nm to 486, where it is 2.65 and 2.03, so it has no Abbe number.", "Sunlight (AM1.5G) offers 66.9 mA/cm² above the band gap of 0.40 eV, of which a film 500 nm thick on a mirror, with no reflection at its front, absorbs 51.6 by direct transitions. With only the radiative loss of a perfect absorber with that gap, a film's efficiency would be 7.2%.", "The remaining notes are on the crystal's structure and ground state.", "In r²SCAN+rVV10, a gap as narrow as this crystal's is often half the real one, or less."]}, "run_times": {"this_property": ["Our DFT code, HSE06 single point with band energies, 2 runs (5 atoms, 144 k-points): 72 s (bands at 6 k-points) and 91 s (bands at 2 k-points) on 16 vCPUs (Intel Xeon).", "Our DFT code, r²SCAN+rVV10 single point with independent-particle optics (5 atoms, 243 k-points, 60 bands, k·p interpolation between the k-points): 35 s on 4 vCPUs (Intel Xeon).", "Our DFT code, r²SCAN+rVV10 single point with independent-particle optics (5 atoms, 243 k-points, 1 k-point for the optics, 19 empty bands): 27 s on 4 vCPUs (Intel Xeon).", "Together these used 48 vCPU-minutes."]}}